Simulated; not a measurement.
{"property": "core-level binding energies and their shifts (XPS)", "surface": "α-cristobalite SiO₂(101) with 4.9 single silanols per nm²", "species": "What this step leaves on the surface.", "step": "Ligand swap with a co-reactant, on α-cristobalite SiO₂(101) with 4.9 single silanols per nm²: first Sb(OEt)₃ binds at O–H and loses OEt as EtOH; and in this step Te(SiMe₃)₂ binds to the grafted group, whose OEt leaves with one SiMe₃", "equation": "O–Sb(OEt)₂* + Te(SiMe₃)₂ → O–Sb(OEt)(Te(SiMe₃))* + SiMe₃(OEt)", "notation": "A star marks what is bound to the surface. The atoms before a grafted atom count the surface's hydrogens that its ligands have taken, and it may be bonded to more. OEt is ethoxo and SiMe₃ is trimethylsilyl.", "molecules": ["Sb(OEt)₃, triethoxoantimony", "Te(SiMe₃)₂, bis(trimethylsilyl)tellurium"], "structure_from": "r²SCAN+rVV10 in our DFT code relaxed it, after a search with a learned potential. In that functional the step's energy is -0.89 eV, where a negative one is downhill. That doesn't show that the step occurs, and the product may have lower forms.", "series": ["Core levels after a step on α-cristobalite SiO₂(101) with 4.9 single silanols per nm²: first M(OEt)₃ binds at O–H and loses OEt as EtOH; and in this step Te(SiMe₃)₂ binds to the grafted group, whose OEt leaves with one SiMe₃, changing the central atom M", "Core levels after a step on α-cristobalite SiO₂(101) with 4.9 single silanols per nm²: first SbL₃ binds at O–H and loses L as HL; and in this step Te(SiMe₃)₂ binds to the grafted group, whose L leaves with one SiMe₃, changing the ligand L", "Core levels after a step on α-cristobalite SiO₂(101) with 4.9 single silanols per nm²: first Sb(OEt)₃ binds at O–H and loses OEt as EtOH; and in this step a molecule binds to the grafted group, whose OEt leaves with one SiMe₃, changing the molecule"], "slab": "The slab was cut from the bulk crystal, with two sheets of tetrahedra. Its lowest layers are held at the bulk's places, and their cut bonds are capped with H. Its top was annealed with the learned potential PET-MAD-S 1.6, and r²SCAN+rVV10 then chose among several forms. Here its cell has 65 O, 33 Si, 29 H, Sb, 5 C and Te in all, on 1.63 nm², which makes 0.61 of the added species per nm².", "definition": "A binding energy is the energy that takes one electron out of that atom's core shell, with the other electrons relaxed and the nuclei held, as in the main line of an X-ray photoelectron spectrum (XPS). It counts from the clean face's vacuum level, with the substrate's own lines held where they are on the clean face, as spectra are aligned in practice. A measured spectrum counts from the sample's Fermi level, and so lies several eV lower, so it's the distances between the lines here, the substrate's included, that compare with one. A shift is this line less the other, so that a positive one is a higher binding energy. Its initial-state part is the change in the depth of the shell's Kohn–Sham level without a hole, and its final-state part is the rest, which is negative where the hole is better screened. Satellites, multiplets and vibrations are left out.", "method": "Plane-wave PAW DFT in VASP 6.6.1, in r²SCAN, HSE06 and PBEsol, all on that one structure, with a cutoff of 450 eV, real-space projectors, Gaussian smearing of 0.05 eV, the Γ point, and the Coulomb kernel cut off across the vacuum. The PAW files are O, Si_GW, H, Sb_d_GW, C and Te. Each energy is the difference of two self-consistent total energies, with and without the hole (ΔSCF). The hole is spherical and has no spin, and the rest of the core is frozen. The runs have no spin. The electron leaves the slab. Our own classical correction turns the thin slab, with a hole in every cell, into a thick solid with one hole. It treats the hole as a charge in a layered dielectric (after Komsa and Pasquarello, Phys. Rev. Lett. 110, 095505, 2013), whose permittivity is the slab's own answer to a field in r²SCAN. With a hole the bands' fillings are held, with few or no empty bands, so VASP's warnings of too few bands and of their order are expected. The energy is minimised until a step gains under 3 meV, or for at most 16 steps (twice, if those still gain over 30), in PBEsol from the ground state's orbitals, and then in each other functional from the last one's. That aims at the state which grows out of the ground state, though where the hole pulls an empty level down, electrons can drift into it. Charges are Bader's, from critic2, and count the hole's own. They're only a rough guide to a shift, since a hole makes its atom's basin swell, and the border between two atoms of one element moves easily. So a species' gain of Bader electrons overstates what the hole draws from the slab, most of all where its atom is bonded to the surface. A bond here is a distance within about 0.4 Å of the sum of two covalent radii. For H that is 0.3 Å, so a line's fragment may be named without an H that bridges to the surface.", "scale": "The calculation gives only differences, so each functional is made to match one measured line of each element, which no shift depends on: Sb 3d5/2 at 528.2 eV from the Fermi level in antimony (as given by the X-Ray Data Booklet), with HSE06 made to match r²SCAN on SbH3 gas instead; Si 2p3/2 at 107.1 eV in SiH4 gas (our estimate from the 107.3 eV that Ozaki et al., 2016 give for Si 2p, which we take for the doublet's centre); Te 3d5/2 at 572.62 eV from the Fermi level in NiTe₂ (as given by Shelke et al., 2025), with HSE06 made to match r²SCAN on TeEt2 gas instead; O 1s at 539.9 eV in H2O gas (as given by Ozaki et al., 2016); C 1s at 290.84 eV in CH4 gas (as given by Wang and Chong, 2025). ", "known_errors": "Our lab check was on OH, water and small molecules on oxides, half of them on TiO₂. r²SCAN missed 14 measured shifts between two lines of one element in one sample by 0.30 eV on average, or 11% of their mean size (HSE06 by 0.31 eV and PBEsol by 0.29 eV), and by 1.1 at most, and had the right sign in 14 of the 14 of 0.2 eV or more. It missed 4 distances between lines of unlike elements by 0.34 eV on average, or 0.16% (HSE06 by 0.26 eV and PBEsol by 0.53 eV), and by 0.5 at most. That met our own marks. It had no case like this one, with such a species on this sort of substrate, so these values' errors may be larger. The scale of Sb and Te is set in a metallic crystal, and carries over to other materials less well. On such scales r²SCAN's binding energies of gases were off from measurements by -0.1 to +0.1 eV for Sn, -1.2 to -0.3 eV for Ti, -1.1 to -0.3 eV for Cr, +0.3 to +0.4 eV for Fe and +0.2 to +0.9 eV for Co (at most 0.3%), and no other element was tested. A distance between such a line and another element's has that error too, and shifts between like compounds should be surer. On the molecules by which we chose the PAW files, r²SCAN's shifts differed on average from those of all-electron PySCF, whose whole core relaxes, by 0.01 eV for Sb (0%; 3 molecules; 0.03 eV in the final-state part alone), 0.18 eV for Si (7%; 6 molecules; 0.11 eV in the final-state part alone), 0.27 eV for Te (5%; 3 molecules; 0.68 eV in the final-state part alone), 0.03 eV for O (2%; 8 molecules; 0.05 eV in the final-state part alone) and 0.05 eV for C (1%; 10 molecules; 0.03 eV in the final-state part alone). In tests on a few insulators and semiconductors, a line moved by 0.03 eV on average and 0.16 at most with the holes twice as far apart, at the same coverage (21 holes, in PBEsol); by 0.03 eV on average and 0.10 at most with a thicker slab (9 holes, in PBEsol); by 0.01 eV on average and 0.08 at most with a finer k-mesh (15 holes, in PBEsol); by 0.03 eV on average and 0.13 at most with a cutoff of 600 eV and exact projectors (9 holes, in r²SCAN). Between our thin slabs of one compound, the distance of the substrate's own lines from each other varies by up to about 0.4 eV (0.7 in SrTiO₃). No shift of a surface species from a free molecule was checked against measurements, and such a one also has the error of the face's vacuum level. The lines are for this coverage, and include the field of the species in the other cells. In three PBEsol tests outside metals, a quarter of the coverage moved a line by 0.14 to 0.37 eV, or 14 to 27% of the species' change to the vacuum level. A line also depends on its structure: bonds 0.02 Å shorter moved one molecule's Hf 4f by 0.22 eV.", "substrate": {"about": "Its own lines are of a hole on one atom near the clean slab's middle, which is only 4 Å under its outermost atoms, moved by their initial-state shifts to the mean of that element's atoms there.", "binding_energy_eV": {"Si 2p3/2": {"r²SCAN": 108.64, "HSE06": 108.69, "PBEsol": 108.4}, "O 1s": {"r²SCAN": 537.97, "HSE06": 537.95, "PBEsol": 537.94}}, "electronic_permittivity_in_the_slab's_middle_in_r²SCAN": 2.2, "change_of_the_vacuum_level_from_the_clean_face's_in_r²SCAN_eV": -0.49}, "lines": [{"line": "Sb 3d5/2", "atom": "Sb1", "which_is": "Sb in C5H14OSbSiTe, bonded to O and Te, and to O of the surface", "atoms_like_it_with_itself": 1, "bond_lengths_ang": {"O": [1.98], "Te": [2.76], "surface O": [1.95]}, "height_over_the_clean_face's_outermost_heavy_atom_ang": 1.5, "doubt": "Its energy was slow to settle, probably as electrons drifted into a level that the hole pulls down. So every functional's value may include some or all of that transfer, and a measured line may be split, or lie higher. ", "binding_energy_eV": {"r²SCAN": 535.76, "HSE06": 535.87, "PBEsol": 535.68}, "shifts": [{"from": "free Sb(OEt)3's Sb bonded to 3 O", "eV": {"r²SCAN": -0.13, "HSE06": -0.16, "PBEsol": -0.15}, "initial-state_part_in_r²SCAN_eV": 0.96, "final-state_part_in_r²SCAN_eV": -1.09}], "in_r²SCAN": {"bader_charge_without_and_with_the_hole_e": [1.5, 1.64], "species'_gain_of_bader_electrons_with_the_hole": 0.2, "correction_for_the_hole's_images_already_included_eV": 2.23}}, {"line": "Si 2p3/2", "atom": "Si2", "which_is": "Si in C5H14OSbSiTe, bonded to 3 C and Te", "atoms_like_it_with_itself": 1, "bond_lengths_ang": {"C": [1.86, 1.87, 1.87], "Te": [2.54]}, "height_over_the_clean_face's_outermost_heavy_atom_ang": 2.8, "doubt": "Its energy was slow to settle, probably as electrons drifted into a level that the hole pulls down. So every functional's value may include some or all of that transfer, and a measured line may be split, or lie higher. ", "binding_energy_eV": {"r²SCAN": 105.98, "HSE06": 106.02, "PBEsol": 106.0}, "shifts": [{"from": "the substrate's own line", "eV": {"r²SCAN": -2.67, "HSE06": -2.68, "PBEsol": -2.41}, "initial-state_part_in_r²SCAN_eV": -1.74, "final-state_part_in_r²SCAN_eV": -0.93}, {"from": "free Te(SiMe3)2's Si bonded to 3 C and Te", "eV": {"r²SCAN": 0.07, "HSE06": 0.08, "PBEsol": 0.07}, "initial-state_part_in_r²SCAN_eV": 0.6, "final-state_part_in_r²SCAN_eV": -0.53}], "in_r²SCAN": {"bader_charge_without_and_with_the_hole_e": [2.5, 1.36], "species'_gain_of_bader_electrons_with_the_hole": 0.08, "correction_for_the_hole's_images_already_included_eV": 2.3}}, {"line": "Te 3d5/2", "atom": "Te3", "which_is": "Te in C5H14OSbSiTe, bonded to Si and Sb", "atoms_like_it_with_itself": 1, "bond_lengths_ang": {"Si": [2.54], "Sb": [2.76]}, "height_over_the_clean_face's_outermost_heavy_atom_ang": 2.6, "doubt": "Its energy was slow to settle, probably as electrons drifted into a level that the hole pulls down. So every functional's value may include some or all of that transfer, and a measured line may be split, or lie higher. ", "binding_energy_eV": {"r²SCAN": 578.55, "HSE06": 578.59, "PBEsol": 578.42}, "shifts": [{"from": "free Te(SiMe3)2's Te bonded to 2 Si", "eV": {"r²SCAN": 0.11, "HSE06": 0.13, "PBEsol": 0.13}, "initial-state_part_in_r²SCAN_eV": 0.91, "final-state_part_in_r²SCAN_eV": -0.8}], "in_r²SCAN": {"bader_charge_without_and_with_the_hole_e": [-0.65, -0.39], "species'_gain_of_bader_electrons_with_the_hole": 0.13, "correction_for_the_hole's_images_already_included_eV": 2.27}}, {"line": "O 1s", "atom": "O4", "which_is": "O in C5H14OSbSiTe, bonded to C and Sb", "atoms_like_it_with_itself": 1, "bond_lengths_ang": {"C": [1.44], "Sb": [1.98]}, "hydrogen_bonds": ["accepted from O, 1.65 Å from the H"], "height_over_the_clean_face's_outermost_heavy_atom_ang": 1.4, "doubt": "Its energy was slow to settle, probably as electrons drifted into a level that the hole pulls down. So every functional's value may include some or all of that transfer, and a measured line may be split, or lie higher. ", "binding_energy_eV": {"r²SCAN": 537.15, "HSE06": 537.12, "PBEsol": 537.29}, "shifts": [{"from": "the substrate's own line", "eV": {"r²SCAN": -0.82, "HSE06": -0.84, "PBEsol": -0.65}, "initial-state_part_in_r²SCAN_eV": 0.07, "final-state_part_in_r²SCAN_eV": -0.89}, {"from": "free Sb(OEt)3's O bonded to C and Sb", "eV": {"r²SCAN": 0.19, "HSE06": 0.18, "PBEsol": 0.19}, "initial-state_part_in_r²SCAN_eV": 1.04, "final-state_part_in_r²SCAN_eV": -0.85}], "in_r²SCAN": {"bader_charge_without_and_with_the_hole_e": [-1.18, -0.71], "species'_gain_of_bader_electrons_with_the_hole": 0.13, "correction_for_the_hole's_images_already_included_eV": 2.22}}, {"line": "C 1s", "atom": "C5", "which_is": "C in C5H14OSbSiTe, bonded to 3 H and Si", "atoms_like_it_with_itself": 3, "bond_lengths_ang": {"H": [1.09, 1.09, 1.09], "Si": [1.86]}, "height_over_the_clean_face's_outermost_heavy_atom_ang": 3.1, "doubt": "Its energy was slow to settle, probably as electrons drifted into a level that the hole pulls down. So every functional's value may include some or all of that transfer, and a measured line may be split, or lie higher. ", "binding_energy_eV": {"r²SCAN": 289.74, "HSE06": 289.77, "PBEsol": 289.77}, "shifts": [{"from": "free Te(SiMe3)2's C bonded to 3 H and Si", "eV": {"r²SCAN": -0.02, "HSE06": -0.01, "PBEsol": -0.03}, "initial-state_part_in_r²SCAN_eV": 0.49, "final-state_part_in_r²SCAN_eV": -0.51}], "in_r²SCAN": {"bader_charge_without_and_with_the_hole_e": [-0.69, -1.4], "species'_gain_of_bader_electrons_with_the_hole": 0.07, "range_of_the_like_atoms'_initial-state_shifts_from_this_one_eV": [0.0, 0.06], "correction_for_the_hole's_images_already_included_eV": 2.34}}, {"line": "C 1s", "atom": "C6", "which_is": "C in C5H14OSbSiTe, bonded to 2 H, O and C", "atoms_like_it_with_itself": 1, "bond_lengths_ang": {"H": [1.09, 1.1], "O": [1.44], "C": [1.51]}, "height_over_the_clean_face's_outermost_heavy_atom_ang": 2.1, "doubt": "Its energy was slow to settle, probably as electrons drifted into a level that the hole pulls down. So every functional's value may include some or all of that transfer, and a measured line may be split, or lie higher. ", "binding_energy_eV": {"r²SCAN": 291.92, "HSE06": 291.95, "PBEsol": 291.86}, "shifts": [{"from": "free Sb(OEt)3's C bonded to 2 H, O and C", "eV": {"r²SCAN": 0.13, "HSE06": 0.13, "PBEsol": 0.06}, "initial-state_part_in_r²SCAN_eV": 0.73, "final-state_part_in_r²SCAN_eV": -0.6}], "in_r²SCAN": {"bader_charge_without_and_with_the_hole_e": [0.47, -0.58], "species'_gain_of_bader_electrons_with_the_hole": 0.09, "correction_for_the_hole's_images_already_included_eV": 2.25}}, {"line": "C 1s", "atom": "C7", "which_is": "C in C5H14OSbSiTe, bonded to 3 H and C", "atoms_like_it_with_itself": 1, "bond_lengths_ang": {"H": [1.09, 1.09, 1.09], "C": [1.51]}, "height_over_the_clean_face's_outermost_heavy_atom_ang": 1.5, "doubt": "Its energy was slow to settle, probably as electrons drifted into a level that the hole pulls down. So every functional's value may include some or all of that transfer, and a measured line may be split, or lie higher. ", "binding_energy_eV": {"r²SCAN": 290.27, "HSE06": 290.27, "PBEsol": 290.27}, "shifts": [{"from": "free Sb(OEt)3's C bonded to 3 H and C", "eV": {"r²SCAN": -0.16, "HSE06": -0.17, "PBEsol": -0.19}, "initial-state_part_in_r²SCAN_eV": 0.54, "final-state_part_in_r²SCAN_eV": -0.7}], "in_r²SCAN": {"bader_charge_without_and_with_the_hole_e": [0.07, -1.1], "species'_gain_of_bader_electrons_with_the_hole": 0.06, "correction_for_the_hole's_images_already_included_eV": 2.21}}, {"line": "O 1s", "atom": "O8", "which_is": "surface O bonded to Si, and to Sb of the species", "atoms_like_it_with_itself": 1, "bond_lengths_ang": {"Si": [1.6], "species Sb": [1.95]}, "height_over_the_clean_face's_outermost_heavy_atom_ang": -0.4, "doubt": "Its energy was slow to settle, probably as electrons drifted into a level that the hole pulls down. So every functional's value may include some or all of that transfer, and a measured line may be split, or lie higher. ", "binding_energy_eV": {"r²SCAN": 536.75, "HSE06": 536.71, "PBEsol": 536.8}, "shifts": [{"from": "the substrate's own line", "eV": {"r²SCAN": -1.22, "HSE06": -1.24, "PBEsol": -1.14}, "initial-state_part_in_r²SCAN_eV": -0.32, "final-state_part_in_r²SCAN_eV": -0.9}], "in_r²SCAN": {"bader_charge_without_and_with_the_hole_e": [-1.47, -0.86], "correction_for_the_hole's_images_already_included_eV": 2.13}}], "agreement_of_the_functionals": {"shifts_whose_sign_they_agree_on": 7, "shifts_whose_sign_they_disagree_on": 0, "other_shifts_within_0.1_eV_of_zero_in_one_or_more": 3, "their_mean_span": "0.08 eV, or 14% of the shifts' mean size"}, "clean_face's_top_atoms'_binding_energies_in_r²SCAN_eV": ["O bonded to H and Si, 0.3 Å deep: 538.52", "Si bonded to 4 O, 1.4 Å deep: 108.74", "O bonded to 2 Si, 1.3 Å deep: 538.13", "Si bonded to 4 O, 1.8 Å deep: 108.64", "O bonded to 2 Si, 1.9 Å deep: 538.04", "Si bonded to 4 O, 2.3 Å deep: 108.73", "O bonded to 2 Si, 2.9 Å deep: 537.98", "Si bonded to 4 O, 2.9 Å deep: 108.63"], "structure": {"about": "In Å, with z along the outward normal. The atoms with lines are numbered, and the rest of the species and the slab's nearest atoms follow.", "cell_ang": [[12.857, 0.0, 0.0], [-2.052, 12.692, 0.0], [0.0, 0.0, 24.0]], "atoms": ["Sb1 0.00 0.00 0.00", "Si2 -3.05 -1.84 1.32", "Te3 -2.43 0.62 1.16", "O4 0.55 1.90 -0.12", "C5 -4.89 -1.87 1.62", "C6 1.68 2.37 0.64", "C7 2.20 3.63 -0.01", "O8 -0.68 0.08 -1.83", "H 2.51 3.44 -1.04", "H 1.43 4.41 -0.03", "H 3.06 4.01 0.54", "H 2.46 1.60 0.65", "H 1.36 2.57 1.67", "C -2.62 -2.73 -0.26", "C -2.13 -2.61 2.75", "H -1.54 -2.76 -0.45", "H -3.10 -2.27 -1.13", "H -2.96 -3.77 -0.19", "H -1.05 -2.58 2.60", "H -2.36 -2.11 3.69", "H -2.42 -3.67 2.85", "H -5.44 -1.44 0.77", "H -5.23 -2.90 1.74", "H -5.17 -1.32 2.52", "Si -0.79 -0.65 -3.25", "H -0.44 2.96 -0.91", "O 2.86 0.18 -1.45", "O -0.21 0.38 -4.37", "O -4.80 -1.23 -2.79", "O -1.06 3.57 -1.38", "O 0.06 -2.04 -3.28", "O -2.30 -1.09 -3.61", "O -2.69 -6.14 -1.46", "O 1.76 1.80 -3.22", "O -6.39 -2.96 -1.46", "O -1.07 -4.42 -2.79", "O 4.34 1.95 -2.79", "O 0.60 5.16 -2.78", "O 3.12 5.33 -3.48", "O -3.67 -4.53 -3.23", "Si 3.08 0.94 -2.88", "Si -2.35 -5.41 -2.88", "H 3.03 -0.77 -1.45", "Si 0.57 1.80 -4.32", "Si -3.77 -0.44 -3.76", "H -6.10 -3.88 -1.37", "Si -6.07 -2.23 -2.88", "O -3.63 1.11 -3.36"]}, "run_times": ["the ground state of a slab in VASP, in PBEsol and then r²SCAN and then HSE06, with its answer to a field (134 atoms): 4,460 s on 16 vCPUs (Intel Xeon).", "a core hole of a slab in VASP, in PBEsol and then r²SCAN and then HSE06, 8 runs (134 atoms): 1,579 to 2,515 s each on 16 vCPUs (AMD EPYC, Intel Xeon)."]}